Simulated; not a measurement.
{"formula": "La5O2NS4", "space_group": "C2/m", "property": "Seebeck coefficient against doping and temperature", "of": {"carriers": "electrons"}, "method": {"name": "Boltzmann equation at a constant relaxation time, on HSE06's bands with spin–orbit coupling, as our own script fitted them to its levels and r²SCAN's", "program": "The DFT code and BoltzTraP2 26.3.1", "known_error": "In our only tests with gaps over 1 eV in r²SCAN, on three oxides and TiCoSb, whose gaps reach 2.2 eV, it fell short of all 14 measured coefficients, typically by a third. Our checks add no k-points between the lines that a note describes, so a value can occasionally be off by several times what they show, above all where many bands cross near an edge, as in a supercell."}, "notes": ["Each mass is that of one parabolic band with as many electrons and the same conductivity or Seebeck coefficient.", "While one sign of carrier conducts, the coefficient depends on how the relaxation time changes with energy, and not on its length. The second set of values has scattering in proportion to the density of states, which in doped crystals missed measurements by more, nearly always falling short, and sometimes had the wrong sign.", "The highest power factor is sought among the dopings of 10¹⁷ to 10²¹ per cm³ that give the coefficient the carriers' own sign, and leave the Fermi level within 0.5 eV of the gap.", "Doping only moves the Fermi level in the static crystal's bands, which is crude at 10²¹ per cm³. Phonon drag and polarons are left out, and whether the crystal can be so doped or so heated isn't calculated.", "The remaining notes are on the crystal's structure and ground state.", "The gap in r²SCAN is typically 20 to 30% too narrow, by our tests."], "caution": "Some of these results are doubtful; see the notes after them.", "structure": {"cell": {"a": 15.785, "b": 4.097, "c": 16.789, "beta": 101.03}, "sites": [["La", "4i", 0.0165, 0, 0.1673], ["La", "4i", 0.0777, 0, 0.5933], ["La", "4i", 0.2666, 0, 0.2064], ["La", "4i", 0.3591, 0, 0.5859], ["La", "4i", 0.3756, 0, 0.9755], ["O", "4i", 0.138, 0, 0.0964], ["O", "4i", 0.4966, 0, 0.0857], ["N", "4i", 0.0728, 0, 0.4504], ["S", "4i", 0.1786, 0, 0.9005], ["S", "4i", 0.2869, 0, 0.4057], ["S", "4i", 0.3426, 0, 0.7567], ["S", "4i", 0.453, 0, 0.2835]], "relaxed_in": "r²SCAN", "starting_structure": "a calculated one from the Materials Project"}, "values": {"net_doping_per_cm3": [1e+18, 1e+19, 1e+20, 1e+21], "seebeck_coefficient_microvolt_per_K": {"300 K": [-527, -331, -157, -45], "600 K": [-630, -432, -241, -81], "900 K": [-680, -482, -287, -105]}, "seebeck_coefficient_with_scattering_by_density_of_states_microvolt_per_K": {"300 K": [-460, -265, -97, -27], "600 K": [-583, -386, -205, -54], "900 K": [-643, -445, -254, -70]}, "seebeck_coefficient_by_axis_microvolt_per_K": {"best conducting": {"300 K": [-567, -371, -197, -42], "600 K": [-661, -462, -267, -77], "900 K": [-696, -497, -299, -99]}, "second": {"300 K": [-501, -305, -122, -49], "600 K": [-588, -390, -198, -79], "900 K": [-645, -447, -253, -107]}, "third": {"300 K": [-477, -278, -82, -160], "600 K": [-547, -349, -154, -164], "900 K": [-628, -431, -245, -169]}}, "conductivity_over_relaxation_time_1e18_per_ohm_m_s": {"300 K": [0.017, 0.17, 1.4, 11], "600 K": [0.013, 0.13, 1.2, 11], "900 K": [0.012, 0.11, 1.1, 10]}, "conductivity_over_relaxation_time_by_axis_1e18_per_ohm_m_s": {"best conducting": {"300 K": [0.024, 0.24, 2.4, 27], "600 K": [0.025, 0.25, 2.5, 27], "900 K": [0.025, 0.25, 2.5, 25]}, "second": {"300 K": [0.014, 0.14, 1.1, 3.8], "600 K": [0.0081, 0.08, 0.71, 4.1], "900 K": [0.0061, 0.06, 0.56, 4.1]}, "third": {"300 K": [0.012, 0.12, 0.77, 0.67], "600 K": [0.0052, 0.05, 0.4, 1.6], "900 K": [0.0033, 0.033, 0.29, 2.1]}}, "fermi_level_above_the_conduction_band_bottom_eV": {"300 K": [-0.1, -0.03, 0.04, 0.22], "600 K": [-0.26, -0.14, -0.01, 0.22], "900 K": [-0.43, -0.25, -0.07, 0.2]}, "conductivity_mass_in_electron_masses": {"300 K": [1.7, 1.7, 2.0, 2.7], "600 K": [2.2, 2.2, 2.3, 2.6], "900 K": [2.4, 2.5, 2.5, 2.7]}, "seebeck_mass_in_electron_masses": {"300 K": [1.3, 1.3, 1.4, 1.5], "600 K": [1.4, 1.4, 1.5, 1.4], "900 K": [1.4, 1.4, 1.4, 1.3]}, "highest_power_factor_over_relaxation_time_1e10_W_per_m_K2_s": {"300 K": 3.6, "600 K": 8.5, "900 K": 13}, "doping_at_that_power_factor_per_cm3": {"300 K": 1e+20, "600 K": 3e+20, "900 K": 5e+20}, "seebeck_coefficient_at_that_power_factor_microvolt_per_K": {"300 K": -141, "600 K": -153, "900 K": -160}, "gap_of_these_bands_eV": 2.27}, "ground_state": {"method": "r²SCAN", "program": "dft", "energy_above_hull_meV_per_atom": 3, "magnetic_order": "none"}, "notes_on_the_results": {"notes": ["The bands are r²SCAN's, corrected by a fit to HSE06's own levels at 36 k-points. Near the edges the fit misses a point that is left out of it by about 4 meV, on average.", "The bands have a gap of 2.27 eV, against a gap of 1.70 eV in r²SCAN with spin–orbit coupling. HSE06 places f bands only roughly, so these results would be unreliable if the narrow f bands of La lay near a band edge, which this calculation doesn't tell.", "The sums count the calculated bands' states within 1.2 eV of the band edges, with BoltzTraP2's limit on the Fermi function's argument (fd._FD_XMAX) set to 60. For the second set, our script finds the mean squared velocity at each energy in bins of 0.005 meV, on up to eight randomly shifted k-meshes.", "BoltzTraP2 interpolated the bands from 449 k-points that symmetry leaves distinct, and misses further points near the edges by about 1 meV. The crystal's lattice planes lie up to 16.5 Å apart, so each k-point near a band edge was put on a line of 16 across the zone, at right angles to those planes. As a check, the sums were repeated with lines of half as many, and with a Fourier series that is smoother from one line to the next, each time with other random shifts. That changes the given tables of Seebeck coefficients and conductivities by 3% or less, with a coefficient's size taken as at least 86 μV/K and at most 500.", "The values without an axis are for grains of all orientations side by side. In so low a symmetry the axes are the conductivity's principal ones, which are found anew at each doping and temperature. It can conduct under 5% as well along the third as it does at best, so the coefficient there is of little use."]}, "run_times": {"this_property": ["r²SCAN+SOC single point with band energies, 5 runs (24 atoms, 24 k-points): from 22 s (bands at 4 k-points) to 89 s (bands at 58 k-points) on 16 vCPUs (AMD EPYC), summing to 4.5 min.", "Gaussian-process model of a hybrid's correction to the bands, 3 runs: 1 to 2 s each on 4 vCPUs (Intel Xeon), summing to 4 s.", "HSE06+SOC single point with band energies, 5 runs (24 atoms, 12 k-points, bands at 6 k-points, light settings): 2.0 to 2.3 min each on 32 vCPUs (AMD EPYC), summing to 11 min.", "r²SCAN+SOC single point with band energies, 5 runs (24 atoms, 24 k-points): from 2.0 min (bands at 70 k-points) to 6.8 min (bands at 71 k-points) on 16 vCPUs (Intel Xeon), summing to 21 min.", "BoltzTraP2, band interpolation and Boltzmann transport, 3 runs (24 atoms, 12 bands): from 14 s (229 irreducible k-points) to 37 s (449 irreducible k-points) on 4 vCPUs (Intel Xeon), summing to 80 s.", "Together these used 13 vCPU-hours."]}}